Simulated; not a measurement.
{"formula": "NH4HS2O7", "space_group": "P2_1/c", "property": "relaxed structure and formation energy", "method": {"name": "r²SCAN+rVV10", "program": "dft", "known_error": "On molecular and organic crystals with hydrogen in our tests, none with a Hubbard U, it put 14 formation energies 0.1 eV per atom below their measured enthalpies, and made volumes 5% too small, on average. Its competing phases and elements may have used any of our builds. Put on one zero, their energies agreed within 0.13 meV per atom in nine of ten, but about one magnetic run in fifty ended in another state."}, "notes": ["The hull is built from a list of measured and predicted phases of these elements, in the same method. Most of those were relaxed by a learned potential and then loosely by DFT, which in a few left the potential's cell as it was.", "The formation energy leaves out zero-point energy, which matters with so much hydrogen, and in our tests those of compounds rich in N–H bonds lay 0.06 to 0.19 eV per atom below their measured enthalpies.", "The cohesive energy is relative to free atoms, and not to free molecules.", "A label such as H1 counts that element's sites, in the structure's order.", "Our list of phases has no other structure of this formula, so none was compared.", "In a crystal of molecules, the gap in r²SCAN+rVV10 was typically 35 to 45% narrower than by G₀W₀ in our tests."], "structure": {"cell": {"a": 7.222, "b": 10.592, "c": 8.425, "beta": 106.75}, "sites": [["N", "4e", 0.1677, 0.2064, 0.0354], ["H", "4e", 0.086, 0.2569, 0.6056], ["H", "4e", 0.0855, 0.1477, 0.9463], ["H", "4e", 0.2145, 0.2207, 0.4769], ["H", "4e", 0.2832, 0.1592, 0.1103], ["H", "4e", 0.3909, 0.5472, 0.2135], ["S", "4e", 0.1826, 0.5581, 0.8895], ["S", "4e", 0.4137, 0.6041, 0.6702], ["O", "4e", 0.0176, 0.6268, 0.7896], ["O", "4e", 0.1939, 0.0726, 0.3471], ["O", "4e", 0.2263, 0.5866, 0.0647], ["O", "4e", 0.2356, 0.6018, 0.5413], ["O", "4e", 0.3753, 0.6263, 0.8465], ["O", "4e", 0.4397, 0.194, 0.8301], ["O", "4e", 0.4946, 0.032, 0.1839]], "relaxed_in": "r²SCAN+rVV10", "before_relaxation": {"source": "a calculated one from the Materials Project", "space_group": "P2_1/c", "cell": {"a": 7.457, "b": 11.188, "c": 8.615, "beta": 106.82}, "sites": [["N", "4e", 0.1639, 0.2018, 0.0338], ["H", "4e", 0.0804, 0.2431, 0.5804], ["H", "4e", 0.0814, 0.1446, 0.9486], ["H", "4e", 0.2417, 0.2472, 0.4778], ["H", "4e", 0.2529, 0.1543, 0.127], ["H", "4e", 0.3958, 0.5442, 0.2128], ["S", "4e", 0.1845, 0.5564, 0.8931], ["S", "4e", 0.4133, 0.6005, 0.6749], ["O", "4e", 0.0233, 0.6245, 0.7995], ["O", "4e", 0.1908, 0.068, 0.3496], ["O", "4e", 0.2352, 0.5835, 0.066], ["O", "4e", 0.2404, 0.5994, 0.5468], ["O", "4e", 0.3743, 0.6218, 0.8476], ["O", "4e", 0.4421, 0.1854, 0.8239], ["O", "4e", 0.4905, 0.0299, 0.187]]}}, "values": {"formation_energy_eV_per_atom": -1.102, "energy_above_hull_meV_per_atom": 4, "cohesive_energy_eV_per_atom": 3.94, "band_gap_eV": 6.26, "gap_is_direct": true, "least_direct_gap_eV": 6.26, "density_g_per_cm3": 2.1, "volume_Å3_per_atom": 10.29, "magnetic_order": "none", "dimensions_of_bonding": 0, "is_polar": false, "nearest_neighbours_Å": {"H–O": 1.02, "N–H": 1.02, "S–O": 1.42}, "neighbours": {"N": "4 H at 1.02 Å", "H1, H2, H3 and H4": "1 N at 1.02 Å, facing 1 O at 1.89 to 2.00 Å (N–H···O 143 to 160°)", "H5": "1 O at 1.02 Å, facing 1 O at 1.52 Å (O–H···O 173°)", "S1": "4 O (2 at 1.44, 1 at 1.45 and 1 at 1.70 Å)", "S2": "4 O (2 at 1.42, 1 at 1.55 and 1 at 1.61 Å)", "O1, O2, O3, O4 and O6": "1 S at 1.42 to 1.45 Å", "O5": "2 S at 1.61 and 1.70 Å (120° apart)", "O7": "1 H at 1.02 Å and 1 S at 1.55 Å"}, "lowest_mixture_of_other_formulas": [{"formula": "NH4(H2SO4)(HSO4)", "space_group": "P2_1/c", "share_of_atoms": 0.6, "formation_energy_eV_per_atom": -1.121, "structure_is_from": "the Materials Project"}, {"formula": "H2SO4", "space_group": "P2_1/c", "share_of_atoms": 0.35, "formation_energy_eV_per_atom": -1.233, "structure_is_from": "the Materials Project"}, {"formula": "N2", "space_group": "P4_2/mnm", "share_of_atoms": 0.033, "formation_energy_eV_per_atom": -0.047, "structure_is_from": "the Materials Project"}, {"formula": "S", "share_of_atoms": 0.017}], "energy_above_that_mixture_meV_per_atom": 4}, "notes_on_the_results": {"notes": ["DFT reaches this structure both by itself and after a learned potential has taken the relaxation's first steps. No distortion of lower symmetry was looked for, except any that an order of spins or orbitals brings, so the crystal may be unstable against one.", "Through its 4 O, each S shares a corner with 1 S (S–O–S 120°). That count leaves out N.", "The strongest bonds, judged by their lengths, form separate HS₂O₇ and NH₄ groups, and the shortest contact between those is H–O at 1.52 Å. That joins two of one kind of part, and not parts of different kinds. Between atoms other than H it is O–O at 2.53 Å.", "The formation energy is relative to N₂ molecules, H₂ molecules, orthorhombic S₈ and O₂ molecules.", "The relaxed crystal is itself among the listed phases, one from the Materials Project, and the Materials Project or the COD lists a sample in its space group.", "No moments survive from a start with parallel spins.", "The band gap is direct, at Γ. The valence bands are as high at a point near k = (0.2, 0, 0.13), to within 0.01 eV. Here k is in the reciprocal axes of the conventional cell."]}, "run_times": {"relaxation_and_ground_state": ["The learned potential PET-MAD, first guess at the structure, which DFT may not use (60 atoms): 23 s on 4 vCPUs (Intel Xeon).", "r²SCAN+rVV10 single point, 2 runs (60 atoms, spin-polarised): 19 s (12 k-points) and 33 s (20 k-points) on 16 vCPUs (Intel Xeon).", "r²SCAN+rVV10 relaxation, 3 runs (60 atoms): from 15 s (12 k-points, 11 steps) to 71 s (20 k-points, 16 steps) on 16 vCPUs, summing to 1.7 min.", "r²SCAN+rVV10 single point with band energies, 2 runs (60 atoms, 20 k-points): 12 s (bands at 15 k-points) and 21 s (bands at 68 k-points) on 16 vCPUs (AMD EPYC).", "Together these used 51 vCPU-minutes."]}}